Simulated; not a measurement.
{"material": "amorphous SiO₂/largely crystalline HfO₂ with an oxide layer of 75% P and 25% Y", "family": "dipole layers between amorphous silica and largely crystalline hafnia", "design": {"dopant": "P", "codopant": "Y", "share": 25}, "added_cations_1e14_per_cm2": {"P": 5.44, "Y": 1.81}, "method": "Learned potentials made this structure. NEP89 quenched the two films, and PET-MAD relaxed them, and then, with every mass set to 25 u, melted the middle of the stack at 5000 K, held it at 3200 K for 4.5 ps, cooled it to 1400 K in 9 ps and then to 100 K, and relaxed it. r²SCAN at 500 eV (PAW, Γ point, dipole correction) then relaxed it for up to 12 steps, towards 0.12 eV/Å. Atoms tagged 0 stayed where the potentials put them, and those tagged 2 moved as one body. The undoped stacks' and crystalline oxides' values were calculated beforehand in the DFT code, with the same PAW files. A threshold shift is the vacuum step of a blank, which is the same stack with a layer of HfO₂, less this stack's. Each film's order is measured by the strongest Bragg peak of its outermost 12 cations, which is 1 in a perfect crystal. With only that many atoms, even a glass has a sizeable peak by chance. They are mostly atoms that are held during the melt, so either film can be less ordered nearer the layer. A cell counts only if a chain of bonds to oxygen joins the silica to the hafnia. By our own rule, a bond is within 1.25 times the sum of two covalent radii, or 3.1 Å for Ag, Cd, Hg, Tl, Pb, Bi and Po. This test wasn't applied to the blank's cells, or to those of the check against measurements. In trials with P alone, no chain of bonds joined the silica to the hafnia in 3 of 16 cells. The shift of such a cell is that of two separate faces with the oxide between them, and not of a bonded gate stack.", "check_against_measurements": "This method missed its check: for six elements, differences between mean shifts were 0.32 V off, where 0.25 was allowed and predicting no change gives 0.44. That supports a large change's direction, and not its size. The other quantities are unchecked. No measured shift was compared for P. Measured with Y alone, in other stacks: −0.14 V for 0.1 nm of its oxide, and −0.22 V for 0.7 nm (Zheng et al., IEEE Transactions on Electron Devices, 2022).", "limits": "There is no silicon channel, gate metal or fixed charge, and the layer was put at the interface by hand. The potentials have no explicit long-range electrostatics. PET-MAD's energies favour large dipoles more than r²SCAN's do, so it probably exaggerates differences between layers. The slab's free faces can set its gap. The melt's height is fixed by an assumed volume for each oxide, which the added thickness mostly repeats.", "zero_of_the_shifts": "The blank only adds HfO₂ to HfO₂, which should shift nothing, yet its vacuum step lies 0.26 ± 0.05 V from that of the stack with no layer, for an unknown cause. So the zero of these shifts is unsure by about that much, and those from the blank were mostly more negative than the measured ones.", "threshold_shift_of_all_cells_V": {"mean": -0.42, "standard_error": 0.111, "cells": 114, "mean_from_the_stack_with_no_layer": -0.139}, "r2SCAN": {"vacuum_step_hafnia_less_silica_eV": 0.513, "slab_gap_eV": 3.777, "highest_filled_state_shares": {"O": 0.96, "Si": 0.0, "Hf": 0.04, "P": 0.0, "Y": 0.0}, "lowest_empty_state_shares": {"O": 0.73, "Si": 0.25, "Hf": 0.01, "P": 0.01, "Y": 0.01}, "threshold_shift_V": -2.419, "largest_force_left_eV_per_angstrom": 0.244, "dopants": {"P": {"effective_coordination_number": 3.89, "oxygen_bond_angstrom": 1.536, "share_of_its_oxygens_on_Si": 0.29, "share_of_its_oxygens_on_Hf": 0.5}, "Y": {"effective_coordination_number": 5.06, "oxygen_bond_angstrom": 2.255, "share_of_its_oxygens_on_Si": 0.18, "share_of_its_oxygens_on_Hf": 0.55}}, "strongest_Bragg_peak_of_the_outermost": {"Hf": 1.0, "Si": 0.6}, "fewest_bonds_to_cut_to_part_the_films": 6, "Si_O_Si_bridges": 44, "oxygens_on_one_Si": 8, "O_O_bonds": 0}, "structure_from_the_learned_potentials": {"cell_angstrom": [10.5, 10.5, 30.0], "elements": "O O O O O Si O Si O O O O Si O Si O Si O Si O O O O Si O Si Si Si O Si O O O Si O Si Si O Si Si O O Si O O Si O Si O O O O O O O Si Si O O O O Si O O O O O O Si O O Si O Hf O O O O Hf Hf O O Hf O O Hf O O Hf O Hf O O O O O Hf O Hf O O O O O O O Hf O O O Hf Hf Hf O O Hf O Hf Hf O O O Hf Hf Hf O O O O O O Hf Hf Hf O O Hf O O O O O O Hf O P O O P Y O O P O P O P O O O O O O P O O O O Y O", "tags": "00010111010101100110000000010110111000000010110111001100010111111011110112222121121122112121222212112222122121122112121222111122211211121111121211111111111111111111111111", "positions_angstrom": [[1.98, 3.914, 7.85], [7.871, 2.614, 7.968], [5.545, 5.747, 6.472], [5.245, 7.995, 10.289], [4.013, 0.08, 5.892], [2.38, 2.188, 11.326], [5.234, 4.492, 10.718], [0.872, 4.865, 11.586], [9.98, 6.447, 5.09], [8.361, 3.17, 13.264], [4.756, 4.007, 8.24], [4.849, 10.379, 11.297], [0.583, 4.335, 8.58], [5.686, 1.975, 9.826], [4.152, 8.936, 11.009], [0.914, 9.46, 8.83], [7.845, 2.907, 6.353], [1.343, 3.314, 11.866], [2.095, 10.383, 9.39], [8.814, 4.104, 5.832], [8.344, 1.584, 5.518], [6.611, 7.559, 8.149], [1.002, 4.284, 5.437], [5.262, 9.753, 6.508], [1.362, 9.98, 6.316], [8.335, 0.04, 6.04], [10.143, 5.045, 5.931], [8.642, 1.686, 13.782], [5.351, 8.254, 5.885], [5.493, 4.827, 12.273], [9.767, 1.662, 14.96], [2.798, 0.661, 8.144], [9.837, 5.018, 12.121], [6.091, 0.578, 10.524], [3.277, 1.631, 12.611], [9.176, 7.733, 5.729], [5.084, 4.227, 6.67], [10.095, 8.07, 7.026], [2.203, 3.553, 6.262], [0.196, 9.522, 7.381], [6.27, 3.27, 6.102], [4.989, 9.603, 8.095], [4.064, 2.479, 13.782], [9.394, 0.018, 7.295], [9.085, 1.119, 10.009], [4.765, 3.333, 9.701], [2.123, 1.965, 5.957], [3.095, 6.785, 12.989], [7.264, 0.833, 11.616], [5.124, 3.498, 13.156], [6.756, 10.362, 6.379], [8.835, 9.25, 5.111], [3.451, 8.283, 12.305], [6.838, 9.983, 9.583], [10.26, 2.956, 8.753], [2.582, 0.539, 6.544], [6.294, 7.138, 6.602], [2.983, 9.199, 9.982], [7.734, 7.048, 5.921], [4.495, 5.976, 12.834], [8.307, 3.562, 10.529], [8.41, 4.234, 12.036], [7.089, 5.147, 12.333], [1.899, 5.944, 12.263], [1.702, 0.907, 10.603], [10.331, 5.324, 7.533], [3.301, 2.893, 10.214], [0.861, 5.087, 9.98], [8.803, 2.578, 9.313], [2.664, 7.481, 14.382], [3.7, 4.014, 5.854], [5.98, 8.724, 9.031], [5.703, 6.203, 18.866], [1.847, 7.356, 23.382], [5.344, 0.673, 24.91], [0.096, 0.986, 23.083], [5.343, 3.48, 24.847], [3.006, 1.061, 18.745], [8.847, 2.106, 23.377], [3.78, 8.546, 20.732], [9.193, 10.025, 21.008], [1.844, 0.673, 24.905], [3.568, 1.984, 20.409], [4.832, 1.512, 14.849], [5.348, 8.733, 24.856], [5.347, 7.357, 23.386], [1.059, 3.425, 16.304], [9.961, 1.217, 18.818], [3.597, 10.022, 24.481], [0.442, 6.942, 16.939], [0.098, 10.024, 24.479], [4.5, 6.578, 16.347], [3.596, 0.988, 23.089], [8.847, 5.921, 24.907], [5.342, 5.92, 24.909], [7.1, 8.765, 22.904], [1.906, 10.045, 18.26], [0.096, 6.24, 23.087], [7.15, 3.073, 20.671], [1.946, 7.358, 21.218], [1.845, 5.92, 24.903], [3.596, 6.24, 23.087], [1.843, 3.48, 24.842], [7.096, 6.241, 23.094], [5.473, 7.588, 21.167], [3.59, 3.51, 22.892], [0.094, 4.769, 24.472], [3.075, 8.55, 18.868], [0.096, 8.76, 22.901], [7.581, 4.959, 20.514], [10.43, 1.073, 20.745], [3.592, 4.77, 24.473], [5.345, 2.106, 23.38], [8.907, 2.298, 21.297], [2.766, 3.075, 14.538], [7.098, 10.023, 24.485], [3.414, 3.888, 19.918], [1.845, 2.105, 23.374], [6.872, 9.978, 20.907], [1.849, 8.731, 24.851], [8.845, 3.482, 24.846], [0.091, 3.511, 22.889], [10.26, 2.854, 17.702], [4.883, 5.119, 17.537], [0.04, 8.366, 20.777], [0.694, 3.791, 19.122], [7.094, 3.514, 22.894], [7.096, 0.991, 23.096], [8.848, 8.732, 24.859], [8.811, 7.43, 21.24], [2.799, 5.827, 18.172], [7.094, 4.771, 24.478], [7.248, 6.782, 19.899], [1.926, 5.164, 19.753], [2.533, 9.144, 16.426], [8.851, 0.674, 24.906], [2.603, 7.076, 16.512], [1.775, 1.934, 21.266], [7.158, 8.906, 19.329], [5.381, 2.341, 21.283], [6.551, 4.26, 16.448], [3.605, 8.764, 22.9], [7.206, 1.03, 19.758], [8.847, 7.359, 23.387], [0.879, 10.298, 14.434], [8.741, 0.284, 11.304], [5.294, 9.741, 14.215], [3.566, 3.618, 16.798], [10.11, 7.255, 18.163], [2.984, 9.642, 14.389], [0.274, 6.598, 19.433], [8.628, 6.938, 18.198], [5.975, 0.36, 14.964], [0.841, 0.858, 16.72], [7.41, 3.489, 17.452], [6.297, 0.075, 16.394], [2.424, 3.894, 15.843], [6.444, 3.356, 18.658], [4.79, 10.263, 20.769], [9.356, 9.972, 16.061], [8.025, 2.126, 17.029], [7.241, 0.967, 14.247], [8.734, 4.212, 17.835], [10.486, 0.33, 15.542], [10.308, 8.784, 18.554], [9.436, 0.939, 12.55], [2.274, 5.324, 15.39], [8.993, 9.36, 11.196], [8.013, 10.477, 17.922], [1.283, 9.981, 20.306]]}, "structure_after_r2SCAN": {"cell_angstrom": [10.5, 10.5, 30.0], "elements": "O O O O O Si O Si O O O O Si O Si O Si O Si O O O O Si O Si Si Si O Si O O O Si O Si Si O Si Si O O Si O O Si O Si O O O O O O O Si Si O O O O Si O O O O O O Si O O Si O Hf O O O O Hf Hf O O Hf O O Hf O O Hf O Hf O O O O O Hf O Hf O O O O O O O Hf O O O Hf Hf Hf O O Hf O Hf Hf O O O Hf Hf Hf O O O O O O Hf Hf Hf O O Hf O O O O O O Hf O P O O P Y O O P O P O P O O O O O O P O O O O Y O", "tags": "00010111010101100110000000010110111000000010110111001100010111111011110112222121121122112121222212112222122121122112121222111122211211121111121211111111111111111111111111", "positions_angstrom": [[1.98, 3.914, 7.85], [7.871, 2.614, 7.968], [5.545, 5.747, 6.472], [5.268, 8.003, 10.281], [4.013, 0.08, 5.892], [2.458, 2.191, 11.358], [5.392, 4.555, 10.641], [0.968, 4.87, 11.591], [9.98, 6.447, 5.09], [8.542, 3.144, 13.267], [4.756, 4.007, 8.24], [4.862, 10.391, 11.265], [0.583, 4.335, 8.58], [5.755, 1.992, 9.82], [4.173, 8.937, 11.003], [0.914, 9.46, 8.83], [7.845, 2.907, 6.353], [1.402, 3.31, 11.863], [2.104, 10.38, 9.4], [8.814, 4.104, 5.832], [8.344, 1.584, 5.518], [6.611, 7.559, 8.149], [1.002, 4.284, 5.437], [5.262, 9.753, 6.508], [1.362, 9.98, 6.316], [8.335, 0.04, 6.04], [10.143, 5.045, 5.931], [8.787, 1.65, 13.782], [5.351, 8.254, 5.885], [5.643, 4.816, 12.219], [9.944, 1.568, 14.921], [2.798, 0.661, 8.144], [9.942, 5.041, 12.126], [6.122, 0.582, 10.517], [3.339, 1.633, 12.644], [9.176, 7.733, 5.729], [5.084, 4.227, 6.67], [10.095, 8.07, 7.026], [2.203, 3.553, 6.262], [0.196, 9.522, 7.381], [6.27, 3.27, 6.102], [4.989, 9.603, 8.095], [4.227, 2.512, 13.73], [9.394, 0.018, 7.295], [9.086, 1.106, 9.986], [4.842, 3.36, 9.714], [2.123, 1.965, 5.957], [3.236, 6.745, 13.003], [7.296, 0.792, 11.613], [5.317, 3.404, 12.967], [6.756, 10.362, 6.379], [8.835, 9.25, 5.111], [3.525, 8.247, 12.295], [6.854, 9.991, 9.556], [10.26, 2.956, 8.753], [2.582, 0.539, 6.544], [6.294, 7.138, 6.602], [2.988, 9.193, 9.989], [7.734, 7.048, 5.921], [4.625, 5.928, 12.804], [8.379, 3.554, 10.555], [8.537, 4.23, 12.06], [7.225, 5.15, 12.339], [2.023, 5.92, 12.269], [1.766, 0.931, 10.599], [10.331, 5.324, 7.533], [3.399, 2.928, 10.278], [0.914, 5.075, 9.974], [8.81, 2.575, 9.322], [2.932, 7.421, 14.425], [3.7, 4.014, 5.854], [5.994, 8.731, 9.028], [5.982, 6.226, 18.971], [2.204, 7.607, 23.38], [5.701, 0.924, 24.907], [0.453, 1.238, 23.081], [5.7, 3.731, 24.845], [3.352, 1.094, 18.694], [9.204, 2.357, 23.375], [4.107, 8.718, 20.734], [9.516, 10.232, 21.019], [2.201, 0.924, 24.902], [3.958, 1.926, 20.401], [4.98, 1.572, 14.819], [5.705, 8.984, 24.853], [5.704, 7.608, 23.384], [1.271, 3.277, 16.129], [10.164, 1.314, 18.762], [3.954, 10.273, 24.479], [0.744, 6.949, 17.038], [0.455, 10.275, 24.477], [4.717, 6.411, 16.516], [3.953, 1.239, 23.087], [9.204, 6.172, 24.905], [5.699, 6.171, 24.907], [7.457, 9.016, 22.902], [2.22, 10.099, 18.237], [0.453, 6.491, 23.085], [7.495, 3.223, 20.691], [2.287, 7.708, 21.273], [2.202, 6.171, 24.9], [3.953, 6.491, 23.085], [2.2, 3.731, 24.84], [7.453, 6.492, 23.092], [5.848, 7.838, 21.177], [3.947, 3.761, 22.89], [0.451, 5.02, 24.469], [3.405, 8.638, 18.867], [0.453, 9.011, 22.899], [8.001, 5.081, 20.453], [10.753, 1.275, 20.683], [3.949, 5.021, 24.471], [5.702, 2.357, 23.378], [9.276, 2.505, 21.286], [3.054, 3.348, 14.424], [7.455, 10.274, 24.483], [3.842, 3.862, 19.658], [2.202, 2.356, 23.371], [7.262, 10.084, 20.933], [2.206, 8.982, 24.848], [9.202, 3.733, 24.844], [0.448, 3.762, 22.886], [10.423, 2.855, 17.536], [5.02, 4.996, 17.858], [0.386, 8.54, 20.802], [0.951, 3.735, 18.952], [7.451, 3.765, 22.892], [7.453, 1.242, 23.093], [9.205, 8.983, 24.857], [9.116, 7.655, 21.238], [3.016, 5.864, 18.322], [7.451, 5.022, 24.476], [7.563, 6.894, 19.915], [2.169, 4.966, 19.771], [2.825, 9.15, 16.418], [9.208, 0.925, 24.904], [2.914, 7.065, 16.621], [2.133, 2.189, 21.203], [7.472, 9.041, 19.323], [5.698, 2.557, 21.279], [6.656, 4.276, 16.46], [3.962, 9.015, 22.897], [7.513, 1.17, 19.8], [9.204, 7.61, 23.385], [0.983, 10.137, 14.423], [8.766, 0.25, 11.278], [5.431, 9.78, 14.243], [3.713, 3.608, 16.796], [10.47, 7.265, 18.287], [3.13, 9.592, 14.4], [0.63, 6.601, 19.56], [8.978, 7.008, 18.308], [6.101, 0.41, 14.984], [1.024, 0.76, 16.675], [7.613, 3.586, 17.403], [6.414, 0.18, 16.418], [2.611, 3.93, 15.83], [6.728, 3.462, 18.682], [5.068, 10.481, 20.738], [9.481, 9.929, 16.09], [8.218, 2.206, 16.988], [7.38, 0.969, 14.246], [8.963, 4.301, 17.681], [10.634, 0.221, 15.536], [10.703, 8.804, 18.628], [9.495, 0.877, 12.51], [2.335, 5.378, 15.557], [9.024, 9.335, 11.115], [8.186, 10.584, 17.923], [1.588, 10.192, 20.268]]}, "notes_on_the_results": {"note": "This is one small cell. Its step scatters from cell to cell by 0.6 to 1.2 V, depending on the layer, so only the mean of many is a prediction. A state's shares are as the DFT code divides it among the atoms, and another division would give other shares. In 26 of the 114 cells in the mean, cutting 3 bonds or fewer would part the two films. The other 88 have a mean shift of −0.44 ± 0.13 V."}, "run_times": ["melt and quench of 2 cells with the learned potential PET-MAD, 64 runs (170 atoms): 2,610 to 5,539 s each on 4 vCPUs (AMD EPYC, Intel Xeon).", "r²SCAN relaxation, 128 runs (170 atoms): 126 to 662 s each on 16 vCPUs (AMD EPYC, Intel Xeon).", "HSE06 single point, 3 runs (170 atoms): 481 to 887 s each on 16 vCPUs (AMD EPYC, Intel Xeon)."]}